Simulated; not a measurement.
{"formula": "Rb2V3O8", "space_group": "P4bm", "property": "lattice thermal conductivity", "of": {"temperature_K": 300}, "method": {"name": "the phonons' Boltzmann equation with three-phonon, four-phonon and isotope scattering but none by spins, and wave-like tunnelling between branches, on forces from r²SCAN+U", "program": "The DFT code, phono3py 4.13 and FourPhonon 1.3, with our own scripts for the force constants", "known_error": "In our test of r²SCAN near 300 K on 7 crystals with such strongly damped phonons, it was typically a factor of 1.4 from the measured value, and mostly too low. None of those was a metal or a magnet, or held hydrogen."}, "notes": ["The crystal is taken as perfectly ordered, and any mixing of its elements on one kind of site, as in a solid solution, would usually lower the conductivity, and greatly if their masses differ widely.", "The conductivity is a mean over directions, for the perfect lattice as it is at 0 K, whether or not that survives to this temperature.", "The force constants were fitted to the forces in 54 randomly displaced supercells, with Born charges found by perturbation theory with PBEsol+U, on the crystal as relaxed in that, with a U of 2.4 eV on V.", "The forces are those of the ferromagnetic state that was calculated, at 0 K. Heat that the spins carry is left out, and so is their scattering of phonons. That scattering would lower the lattice's part, above all where the spins are disordered. In our test at 300 K, MnF₂, MnO and MnTe, and NiO and Fe₂O₃ with a U, came out at 0.7 to 1.4 times their measured conductivities, but Cr₂O₃ at 3.4 times.", "The strongest bonds set the cubic forces' share, which says little of a loosely held atom.", "The carriers' medians are weighted by the heat that each mode carries, and that of the free path needn't be the product of the other two. These medians follow whichever modes still carry the heat, so more scattering can raise them.", "The carriers' speed along a direction is only its part that way, and the figures that name no direction are of the mean.", "Branches are counted from the lowest at each wavevector.", "The phonons' mesh has 225 wavevectors, and a listed mode's share of the heat is that of all its equivalent wavevectors together. The modes nearest Γ also stand for the longer waves that the mesh misses, so their shares, and those of the lowest frequencies, depend on the mesh. The four-phonon rates are sampled at random, so the lifetime and share of a mode that is scattered mostly that way can be far off.", "Tunnelling between branches is in the conductivity, and is left out of the shares of the heat and of the medians.", "The heat capacity and the diffusivity too are the vibrations' alone.", "Wavevectors q are in the reciprocal axes of the conventional cell.", "The remaining notes are on the crystal's structure and ground state.", "r²SCAN+U can choose the wrong magnetic order, or give one to a crystal that really has none.", "A U can give moments to a compound with one d electron that really has none, as it does the metal SrVO₃, and VO₂, whose ions really pair."], "caution": "Some of these results are doubtful; see the notes after them.", "values": {"conductivity_W_per_m_K": 0.99, "conductivity_by_axis_W_per_m_K": {"a": 1.3, "b": 1.3, "c": 0.42}, "isotopically_pure_conductivity_W_per_m_K": 1.0, "conductivity_in_100_nm_grains_W_per_m_K": 0.96, "conductivity_by_axis_within_one_100_nm_grain_W_per_m_K": {"a": 1.2, "b": 1.2, "c": 0.39}, "frequency_below_which_heat_is_carried_in_100_nm_grains_cm-1": {"50%": 156, "90%": 375}, "percent_of_heat_by_the_lowest_three_branches_in_100_nm_grains": 18, "lattice_thermal_diffusivity_mm2_per_s": 0.54, "isochoric_heat_capacity_MJ_per_m3_K": 1.84, "heat_carriers": {"median_free_path_nm": 1.2, "median_speed_km_per_s": 1.9, "median_lifetime_ps": 0.66, "percent_of_heat_capacity_that_carries_half_the_heat": 7.4}, "heat_carriers_along_the_best_direction": {"median_speed_km_per_s": 1.6, "median_lifetime_ps": 0.59, "percent_of_heat_capacity_that_carries_half_the_heat": 4.7}, "heat_carriers_along_the_worst_direction": {"median_speed_km_per_s": 1.7, "median_lifetime_ps": 2.9, "percent_of_heat_capacity_that_carries_half_the_heat": 0.13}, "frequency_below_which_heat_is_carried_cm-1": {"50%": 152, "90%": 374}, "percent_of_heat_by_frequency_cm-1": {"0 to 50": 24, "50 to 100": 14, "100 to 150": 12, "150 to 200": 10, "200 to 250": 7, "250 to 300": 12, "300 to 350": 9, "350 to 400": 5, "400 to 450": 2, "over 450": 4}, "percent_of_heat_by_branch": {"1": 9, "2": 7, "3": 6, "4": 1, "5": 2, "6": 2, "7 to 78": 74}, "modes_that_carry_the_most_heat": [{"branch": 3, "at": "q = (0, 0, 1/9)", "equivalent_wavevectors": 2, "frequency_cm-1": 21, "speed_km_per_s": 3.1, "lifetime_ps": 18, "percent_of_heat": 4.9}, {"branch": 2, "at": "q = (1/5, 0, 0)", "equivalent_wavevectors": 4, "frequency_cm-1": 24, "speed_km_per_s": 2.7, "lifetime_ps": 6.8, "percent_of_heat": 3.2}, {"branch": 1, "at": "q = (1/5, 0, 1/9)", "equivalent_wavevectors": 8, "frequency_cm-1": 17, "speed_km_per_s": 1.6, "lifetime_ps": 8.4, "percent_of_heat": 2.2}, {"branch": 1, "at": "q = (1/5, 0, 0)", "equivalent_wavevectors": 4, "frequency_cm-1": 17, "speed_km_per_s": 2.2, "lifetime_ps": 6.6, "percent_of_heat": 2.1}, {"branch": 7, "at": "q = (1/5, 0, 1/9)", "equivalent_wavevectors": 8, "frequency_cm-1": 56, "speed_km_per_s": 3.5, "lifetime_ps": 1.0, "percent_of_heat": 1.4}, {"branch": 2, "at": "q = (1/5, 0, 1/9)", "equivalent_wavevectors": 8, "frequency_cm-1": 26, "speed_km_per_s": 2.2, "lifetime_ps": 2.4, "percent_of_heat": 1.2}, {"branch": 1, "at": "q = (1/5, 1/5, 0)", "equivalent_wavevectors": 4, "frequency_cm-1": 25, "speed_km_per_s": 2.1, "lifetime_ps": 4.6, "percent_of_heat": 1.2}, {"branch": 7, "at": "q = (1/5, 0, 2/9)", "equivalent_wavevectors": 8, "frequency_cm-1": 58, "speed_km_per_s": 3.2, "lifetime_ps": 1.2, "percent_of_heat": 1.1}], "heat_capacity_weighted_anharmonic_linewidth_percent_of_frequency": 7.1, "cubic_forces_at_classical_thermal_displacements_percent_of_harmonic": 16, "four_phonon_percent_of_heat_carrying_phonons_scattering": 25, "tunnelling_percent_of_conductivity": 51}, "structure": {"cell": {"a": 8.898, "c": 5.614}, "sites": [["Rb", "4c", 0.1698, 0.6698, 0], ["V", "2a", 0, 0, 0.4695], ["V", "4c", 0.3664, 0.8664, 0.4749], ["O", "2a", 0, 0, 0.7546], ["O", "2b", 0.5, 0, 0.3594], ["O", "4c", 0.3703, 0.8703, 0.7655], ["O", "8d", 0.085, 0.1929, 0.3672]], "relaxed_in": "r²SCAN+U (U = 1 eV on V)", "starting_structure": "a calculated one from the Materials Project"}, "ground_state": {"method": "r²SCAN+U", "program": "dft", "energy_above_hull_meV_per_atom": 0, "magnetic_order": "ferromagnetic", "kind_of_order_is_decided_in_this_method": false}, "notes_on_the_results": {"notes": ["The conductivity would be 20% higher without four-phonon scattering, and unchanged in the relaxation-time approximation.", "Our own correction for the longest sound waves, which phono3py's mesh samples poorly, gives 3% of the conductivity.", "The grains' walls are taken to scatter every phonon. The conductivity in grains includes 0.51 W/(m K) of tunnelling, which was calculated again with the walls' scattering added to the modes' widths. The values by axis within one grain include tunnelling.", "Tunnelling isn't calculated again for the mean values without four-phonon scattering and with one isotope of each element, but is held at 0.50 W/(m K).", "By the fitted force constants, the lowest optical mode at Γ is 36 cm⁻¹, moving the atoms mostly perpendicular to c, with 98% of its kinetic energy on Rb; and the lowest mode of the waves that double the cell, at Z, is 25 cm⁻¹, moving the atoms mostly perpendicular to c, with 64% of its kinetic energy on Rb, 21% on O and 15% on V. Under 40 cm⁻¹ the fit can be off by tens of cm⁻¹, and can hide a weak instability. A mode can be low because its atoms are heavy, so these shares needn't show which atom is held most loosely.", "At 300 K its phonons are strongly damped. Heat then also shifts their frequencies, which is left out, and can change the value by a third or more.", "A separate calculation of its harmonic spectrum, by frozen waves, found no imaginary mode at its own wavevectors.", "The remaining notes are on the crystal's structure and ground state.", "The magnetic order is undecided, since the lowest states are too close to rank with confidence."]}, "run_times": {"this_property": ["Drawing of randomly displaced supercells: 2 s on 4 vCPUs (Intel Xeon).", "r²SCAN+U single point, 52 runs (spin-polarised): from 30 s (104 atoms, 3 k-points) to 3.4 min (78 atoms, 18 k-points) on 16 vCPUs, summing to 72 min.", "r²SCAN+U single point, 6 runs (spin-polarised): from 2.0 min (104 atoms, 4 k-points) to 6.4 min (130 atoms, 4 k-points) on 4 vCPUs, summing to 24 min.", "PBEsol+U single point, 3 runs (26 atoms, spin-polarised): from 16 s (24 k-points) to 58 s (90 k-points) on 4 vCPUs, summing to 99 s.", "PBEsol+U search for the lowest filling of the orbitals (26 atoms, 8 k-points, spin-polarised, light settings): 9 s on 4 vCPUs (AMD EPYC 9R45).", "PBEsol+U relaxation (26 atoms, 24 k-points, spin-polarised, 6 steps): 53 s on 4 vCPUs (Intel Xeon Platinum 8375C).", "PBEsol+U single point with band energies, 2 runs (26 atoms, 90 k-points, spin-polarised): 75 s (bands at 19 k-points) and 1.7 min (bands at 27 k-points) on 4 vCPUs (Intel Xeon Platinum 8488C).", "PBEsol+U DFPT permittivity and Born charges with their ground state (26 atoms, 45 k-points, 96-point k-mesh for the field's response in a reduced basis, spin-polarised): 78 s on one H100 GPU.", "phono3py and FourPhonon, phonon Boltzmann transport with three-phonon scattering and randomly sampled four-phonon processes, after a fit of force constants to given forces (26 atoms, 225 three-phonon q-points): 4.0 min on 16 vCPUs (AMD EPYC).", "Together these used 22 vCPU-hours and 78 s of an H100."]}}